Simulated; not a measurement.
{"formula": "BaRuN3", "space_group": "Cmcm", "property": "relaxed structure and formation energy", "method": {"name": "r²SCAN", "program": "dft", "known_error": "On compounds other than oxides and halides in our tests, it missed measured formation enthalpies by 0.06 eV per atom and volumes by 1.6% on average. Its competing phases and elements may have used any of our builds. Put on one zero, their energies agreed within 0.13 meV per atom in nine of ten, but about one magnetic run in fifty ended in another state."}, "notes": ["A learned potential took the relaxation's first steps, and DFT finished it. No distortion of lower symmetry was looked for, except any that an order of spins or orbitals brings, so the crystal may be unstable against one.", "The hull is built from a list of measured and predicted phases of these elements, in the same method. Most of those were relaxed by a learned potential and then loosely by DFT, which in a few left the potential's cell as it was.", "In our tests the cohesive energies of 22 transition metals missed by 0.4 eV per atom on average, and a compound carries its elements' errors in proportion.", "The states at the Fermi level are averaged over about 0.1 eV.", "A label such as N1 counts that element's sites, in the structure's order.", "The formation energy is relative to bcc Ba, hcp Ru and N₂ molecules.", "Our list of phases has no other structure of this formula, so none was compared."], "structure": {"cell": {"a": 4.157, "b": 13.226, "c": 5.821}, "sites": [["Ba", "4c", 0, 0.3702, 0.25], ["Ru", "4c", 0, 0.0871, 0.25], ["N", "4a", 0, 0, 0], ["N", "8g", 0.1493, 0.6881, 0.25]], "relaxed_in": "r²SCAN", "before_relaxation": {"source": "a calculated one from the Alexandria database", "space_group": "Cmcm", "cell": {"a": 4.205, "b": 13.32, "c": 5.911}, "sites": [["Ba", "4c", 0, 0.3711, 0.25], ["Ru", "4c", 0, 0.0866, 0.25], ["N", "4a", 0, 0, 0], ["N", "8g", 0.1482, 0.6881, 0.25]]}}, "values": {"formation_energy_eV_per_atom": -0.351, "energy_above_hull_meV_per_atom": 61, "cohesive_energy_eV_per_atom": 4.89, "band_gap_eV": 0.0, "states_at_fermi_level_per_eV_per_atom": 0.3, "unenhanced_sommerfeld_coefficient_mJ_per_K2_per_mol_of_atoms": 0.72, "density_g_per_cm3": 5.82, "volume_Å3_per_atom": 16.0, "magnetic_order": "none", "dimensions_of_bonding": 3, "is_polar": false, "nearest_neighbours_Å": {"N–N": 1.24, "Ru–N": 1.86, "Ba–N": 2.82}, "neighbours": {"Ba": "10 N (2 at 2.82, 4 at 3.06 and 4 at 3.07 Å) [2 more N at 3.62 Å]", "Ru": "4 N (2 at 1.86 and 2 at 1.98 Å) [RuN₄ tetrahedron, angles 95 to 115°]", "N1": "2 Ru at 1.86 Å (180° apart) and 4 Ba at 3.06 Å", "N2": "1 N at 1.24 Å, 1 Ru at 1.98 Å (N–N–Ru 138°) and 3 Ba (1 at 2.82 and 2 at 3.07 Å)"}, "shortest_distances_of_other_pairs_Å": {"Ba–Ru": 3.54, "Ru–Ru": 3.71}, "lowest_mixture_of_other_formulas": [{"formula": "BaN2", "space_group": "C2/c", "share_of_atoms": 0.6, "formation_energy_eV_per_atom": -0.68, "structure_is_from": "the Materials Project"}, {"formula": "N2", "space_group": "Pa-3", "share_of_atoms": 0.2, "formation_energy_eV_per_atom": -0.016, "structure_is_from": "the Materials Project"}, {"formula": "Ru", "share_of_atoms": 0.2}], "energy_above_that_mixture_meV_per_atom": 61}, "notes_on_the_results": {"notes": ["Through its 10 N, Ba shares edges with 10 Ba and 7 Ru, and corners with 4 Ba. Through its 4 N, Ru shares edges with 7 Ba, and corners with 2 Ru (Ru–N–Ru 180°).", "No lower state came from starting with parallel or opposed spins."]}, "run_times": {"relaxation_and_ground_state": ["The learned potential PET-MAD, first guess at the structure, which DFT may not use (10 atoms): 10 s on 4 vCPUs (AMD EPYC).", "r²SCAN single point, 7 runs (10 atoms): from 9 s to 29 s (both of those: 192 k-points, spin-polarised, light settings) on 4 vCPUs (AMD EPYC), summing to 1.9 min.", "r²SCAN single point, 4 runs (20 atoms, 96 k-points, spin-polarised, light settings): 10 to 14 s each on 16 vCPUs (AMD EPYC), summing to 47 s.", "r²SCAN relaxation (10 atoms, 240 k-points, 6 steps): 9 s on 16 vCPUs (AMD EPYC).", "r²SCAN single point with band energies (10 atoms, 320 k-points, bands at 244 k-points): 22 s on 16 vCPUs (Intel Xeon).", "Together these used 29 vCPU-minutes."]}}